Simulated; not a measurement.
{"material": "amorphous Si₇₀Sr₃₀ oxide", "family": "silicate glasses and oxynitrides", "design": {"base": "Si", "second": "Sr", "second_percent": 30, "third": null, "third_percent": 0, "fourth": null, "fourth_percent": 0, "nitrogen": 0}, "nominal_atomic_percent": {"O": 62.96, "Si": 25.93, "Sr": 11.11}, "method": "One cell of this glass, which learned potentials quenched from the melt and DFT then relaxed. One cell's values scatter about the glass's. Springs kept the hot anions from pairing. So fast a quench leaves more disorder than a real glass has, and the composition may really crystallise or unmix. VASP then calculated the cells in r²SCAN+rVV10 at one k-point, without spin. A cell counts as relaxed if no force is over 0.15 eV/Å. A learned potential proposes how the ions follow a strain or a field, and directions in which it slides are pinned. That can leave one cell's modulus a fifth too high. The moduli are Voigt's averages, an upper bound. Neighbours are counted within 1.32 times the cation's usual distance to its three nearest anions, and their means are over the cations. The mean bond length averages each kind of bond's median. The formation energy is from the elements' crystals and molecules, whose runs had their own cutoff and k-meshes, with no correction. The electrons' responses are plain r²SCAN's. The spectrum is of independent electrons on a finer mesh, with the empty bands raised by HSE06's shift. Tauc's line is fitted where α is 30,000 to 200,000 per cm, and no gap is given where it ends well below the cells' lowest transitions. The index is at 633 nm, from ε∞ in a finite field, with that spectrum's dispersion.", "check_against_measurements": {"summary": "Against measurements on dense films and bulk glasses of oxides and oxynitrides, this method's mean error, and its root-mean-square error in a change, were: density 1% low and 5% (45 cases); Young's modulus 18% low and 21% (29 cases); index 1% high and 3% (34 cases); dielectric constant κ 3% low and 37% (76 cases); Tauc gap 13% low and 23% (31 cases, and 1 with no value). Over amorphous materials of all sorts, they were 1% high and 2% for 50 bond lengths, and 1% high and 13% for 53 coordination numbers. No formation energy or thermal conductivity was compared.", "properties": {"density": {"bar": "met", "least_change_taken_as_resolved": "12%"}, "Young's modulus": {"bar": "missed, with an error in a change of 21% (23% among films), against a bar of 11% and 64% for predicting no change", "least_change_taken_as_resolved": "26%"}, "refractive index": {"bar": "missed, with an error in a change of 4.1% among films, against a bar of 3.5% and 19% for predicting no change", "least_change_taken_as_resolved": "7%"}, "dielectric constant κ": {"bar": "missed, with an error in a change of 37% (45% among films), against a bar of 15% and 90% for predicting no change", "least_change_taken_as_resolved": "57%"}, "Tauc gap": {"bar": "missed, with an error in a change of 23%, against a bar of 9% and 39% for predicting no change", "least_change_taken_as_resolved": "26%"}, "mean bond length": {"bar": "missed, with an error in a change of 2.7% among films, against a bar of 2% and 22% for predicting no change", "least_change_taken_as_resolved": "4%"}, "mean coordination number": {"bar": "missed, with an error in a change of 13% (15% among films), against a bar of 10% and 69% for predicting no change", "least_change_taken_as_resolved": "17%"}}}, "atoms_in_the_cell": {"O": 63, "Si": 26, "Sr": 11}, "density_g_per_cm3": 3.1, "youngs_modulus_gpa": 68.041, "mean_coordination": 4.838, "mean_bond_length_angstrom": 2.033, "formation_energy_ev_per_atom": -3.11, "bulk_modulus_gpa": 52.636, "shear_modulus_gpa": 26.484, "failures": [], "structure_from_the_learned_potential": {"cubic_cell_side_angstrom": 11.339, "positions_angstrom": {"O": [[4.066, 0.067, 0.9], [2.724, 5.134, 0.64], [1.413, 0.511, 0.62], [11.009, 5.306, 2.179], [2.598, 7.11, 2.311], [4.031, 8.98, 10.832], [10.711, 5.666, 9.775], [7.396, 5.101, 1.236], [1.984, 9.522, 7.393], [3.655, 4.088, 9.75], [1.826, 5.297, 5.442], [7.84, 3.827, 8.079], [4.576, 9.538, 4.2], [9.099, 2.902, 5.923], [4.419, 5.551, 5.109], [3.548, 0.042, 8.746], [1.061, 10.679, 9.568], [3.415, 3.118, 5.36], [4.668, 5.381, 7.709], [6.675, 7.745, 1.688], [8.312, 7.94, 10.938], [8.335, 1.567, 8.968], [10.695, 10.248, 0.27], [3.048, 4.566, 3.181], [6.531, 2.592, 6.065], [0.343, 2.693, 6.287], [9.337, 3.218, 1.606], [7.695, 8.45, 7.955], [4.389, 0.45, 5.607], [7.873, 3.084, 10.869], [6.821, 6.181, 3.648], [11.278, 0.436, 5.209], [5.046, 8.685, 8.452], [4.926, 5.837, 1.85], [10.655, 1.108, 10.358], [1.16, 4.675, 8.04], [10.887, 3.262, 3.888], [8.837, 4.588, 3.662], [5.882, 2.001, 9.132], [5.915, 7.363, 6.328], [6.817, 2.529, 1.957], [11.331, 8.305, 1.91], [6.826, 10.124, 0.664], [10.567, 10.784, 2.859], [1.633, 0.67, 7.231], [0.826, 7.087, 7.044], [2.804, 1.134, 2.874], [9.107, 7.06, 4.596], [2.619, 7.594, 9.041], [10.498, 3.185, 8.853], [6.555, 11.316, 4.151], [3.332, 7.416, 6.538], [10.734, 5.038, 6.013], [4.782, 6.558, 10.05], [6.281, 4.522, 9.712], [8.825, 9.237, 1.914], [3.08, 2.507, 0.523], [9.096, 10.346, 4.992], [1.153, 3.788, 10.487], [0.367, 9.303, 4.715], [10.376, 0.812, 7.699], [6.196, 9.945, 6.348], [7.658, 5.133, 5.895]], "Si": [[6.484, 6.151, 2.056], [7.765, 3.489, 1.095], [2.68, 3.806, 11.033], [3.318, 5.724, 2.059], [0.216, 1.135, 6.633], [0.349, 11.316, 10.89], [7.14, 2.971, 9.377], [7.677, 3.615, 6.478], [9.924, 1.695, 9.051], [0.818, 5.485, 6.703], [10.445, 9.579, 1.73], [2.127, 10.865, 8.349], [10.605, 10.423, 4.502], [2.852, 1.028, 1.278], [4.608, 6.417, 6.438], [5.356, 10.654, 5.043], [0.159, 4.362, 9.324], [10.543, 3.488, 5.453], [3.148, 4.553, 4.808], [10.098, 4.139, 2.723], [4.861, 5.112, 9.329], [6.265, 8.613, 7.357], [2.158, 7.923, 7.517], [7.676, 8.761, 0.761], [8.179, 5.783, 4.497], [4.127, 7.991, 9.638]], "Sr": [[8.366, 6.411, 9.187], [7.488, 8.721, 4.222], [7.962, 0.464, 6.603], [2.345, 10.88, 4.641], [8.031, 0.44, 2.233], [0.263, 7.049, 3.93], [5.03, 2.171, 3.743], [5.358, 11.156, 10.282], [0.6, 6.613, 0.38], [4.311, 9.093, 1.785], [4.186, 2.112, 7.412]]}}, "structure_relaxed_by_dft": {"cubic_cell_side_angstrom": 11.312, "positions_angstrom": {"O": [[4.065, 0.069, 0.954], [2.706, 5.126, 0.625], [1.413, 0.506, 0.626], [11.0, 5.303, 2.159], [2.6, 7.098, 2.312], [4.007, 8.974, 10.813], [10.691, 5.654, 9.753], [7.4, 5.099, 1.225], [1.981, 9.508, 7.363], [3.65, 4.078, 9.719], [1.816, 5.283, 5.418], [7.827, 3.81, 8.051], [4.563, 9.502, 4.203], [9.072, 2.881, 5.88], [4.407, 5.535, 5.073], [3.559, 0.029, 8.726], [1.061, 10.653, 9.548], [3.403, 3.103, 5.352], [4.669, 5.38, 7.681], [6.652, 7.732, 1.669], [8.352, 7.905, 10.939], [8.301, 1.553, 8.956], [10.663, 10.223, 0.269], [3.03, 4.54, 3.158], [6.506, 2.567, 6.052], [0.345, 2.693, 6.278], [9.323, 3.2, 1.604], [7.665, 8.424, 7.967], [4.366, 0.449, 5.601], [7.876, 3.091, 10.833], [6.816, 6.166, 3.63], [11.249, 0.435, 5.209], [5.004, 8.648, 8.416], [4.918, 5.806, 1.836], [10.633, 1.12, 10.345], [1.16, 4.664, 8.016], [10.888, 3.244, 3.867], [8.848, 4.586, 3.654], [5.856, 2.002, 9.124], [5.906, 7.357, 6.29], [6.797, 2.531, 1.944], [0.01, 8.295, 1.918], [6.835, 10.107, 0.652], [10.547, 10.772, 2.859], [1.633, 0.686, 7.238], [0.809, 7.076, 7.019], [2.766, 1.165, 2.89], [9.09, 7.059, 4.599], [2.593, 7.576, 9.019], [10.459, 3.181, 8.817], [6.536, 11.286, 4.145], [3.318, 7.398, 6.508], [10.694, 5.029, 5.99], [4.758, 6.546, 10.037], [6.277, 4.521, 9.681], [8.807, 9.213, 1.934], [3.086, 2.496, 0.517], [9.072, 10.31, 4.987], [1.15, 3.744, 10.444], [0.38, 9.28, 4.703], [10.344, 0.806, 7.687], [6.18, 9.93, 6.349], [7.63, 5.113, 5.87]], "Si": [[6.472, 6.139, 2.04], [7.758, 3.484, 1.084], [2.672, 3.791, 11.0], [3.307, 5.704, 2.045], [0.216, 1.138, 6.628], [0.347, 11.293, 10.867], [7.125, 2.963, 9.352], [7.655, 3.596, 6.452], [9.892, 1.69, 9.036], [0.807, 5.472, 6.679], [10.422, 9.562, 1.734], [2.129, 10.839, 8.333], [10.582, 10.397, 4.499], [2.838, 1.034, 1.294], [4.601, 6.406, 6.401], [5.338, 10.626, 5.045], [0.156, 4.346, 9.295], [10.522, 3.477, 5.428], [3.134, 4.534, 4.785], [10.101, 4.125, 2.705], [4.853, 5.107, 9.301], [6.243, 8.591, 7.347], [2.145, 7.907, 7.488], [7.677, 8.738, 0.762], [8.172, 5.774, 4.486], [4.099, 7.977, 9.621]], "Sr": [[8.35, 6.386, 9.174], [7.451, 8.7, 4.217], [7.944, 0.452, 6.584], [2.335, 10.868, 4.631], [8.011, 0.441, 2.243], [0.273, 7.034, 3.926], [4.998, 2.149, 3.731], [5.338, 11.153, 10.292], [0.584, 6.619, 0.363], [4.294, 9.062, 1.798], [4.176, 2.101, 7.402]]}}, "run_times": ["melt and quench on the learned potential PET-MAD-S 1.6 (with VASP's single points, to correct its pressure), 6 runs (100 to 102 atoms): 6,147 to 9,124 s each on 4 vCPUs (AMD EPYC).", "r²SCAN+rVV10 relaxation in VASP, 6 runs (100 to 102 atoms): 250 to 1,283 s each on 16 vCPUs (AMD EPYC, Intel Xeon).", "r²SCAN response to a field in VASP, 4 runs (100 atoms): 846 to 1,772 s each on 16 vCPUs (AMD EPYC, Intel Xeon).", "r²SCAN response to a field in VASP (again, by damped steps, as the Born charges had missed their sum rule), 3 runs (100 atoms): 968 to 2,796 s each on 16 vCPUs (AMD EPYC, Intel Xeon).", "r²SCAN+rVV10 force constants in VASP, 4 runs (100 atoms): 420 to 760 s each on 16 vCPUs (AMD EPYC, Intel Xeon).", "r²SCAN+rVV10 elastic constants in VASP, 6 runs (100 to 102 atoms): 762 to 1,230 s each on 16 vCPUs (AMD EPYC, Intel Xeon).", "HSE06 levels in VASP, 4 runs (100 atoms): 158 to 318 s each on 16 vCPUs (AMD EPYC).", "r²SCAN optical spectrum in VASP, 4 runs (100 atoms): 540 to 738 s each on 16 vCPUs (AMD EPYC, Intel Xeon)."]}